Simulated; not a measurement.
{"formula": "Ba5InGe2", "space_group": "I4/mcm", "property": "relaxed structure and formation energy", "method": {"name": "r²SCAN", "program": "dft", "known_error": "On alloys and other crystals with few anions or none in our tests, it missed measured formation enthalpies by 0.05 eV per atom and volumes by 1.5% on average. Its competing phases and elements may have used any of our builds. Put on one zero, their energies agreed within 0.13 meV per atom in nine of ten, but about one magnetic run in fifty ended in another state."}, "notes": ["A learned potential took the relaxation's first steps, and DFT finished it. No distortion of lower symmetry was looked for, except any that an order of spins or orbitals brings, so the crystal may be unstable against one.", "The hull is built from a list of measured and predicted phases of these elements, in the same method. Most of those were relaxed by a learned potential and then loosely by DFT, which in a few left the potential's cell as it was.", "The states at the Fermi level are averaged over about 0.1 eV.", "A label such as Ba1 counts that element's sites, in the structure's order.", "The formation energy is relative to bcc Ba, tetragonal In and diamond Ge.", "Our list of phases has no other structure of this formula, so none was compared."], "caution": "Some of these results are doubtful; see the notes after them.", "structure": {"cell": {"a": 8.718, "c": 17.383}, "sites": [["Ba", "4c", 0, 0, 0], ["Ba", "16l", 0.1758, 0.6758, 0.1346], ["In", "4a", 0, 0, 0.25], ["Ge", "8h", 0.3931, 0.8931, 0]], "relaxed_in": "r²SCAN", "before_relaxation": {"source": "a calculated one from the Alexandria database", "space_group": "I4/mcm", "cell": {"a": 8.716, "c": 17.484}, "sites": [["Ba", "4c", 0, 0, 0], ["Ba", "16l", 0.1765, 0.6765, 0.1371], ["In", "4a", 0, 0, 0.25], ["Ge", "8h", 0.3934, 0.8934, 0]]}}, "values": {"formation_energy_eV_per_atom": -0.593, "energy_above_hull_meV_per_atom": 32, "cohesive_energy_eV_per_atom": 3.14, "band_gap_eV": 0.0, "states_at_fermi_level_per_eV_per_atom": 0.42, "unenhanced_sommerfeld_coefficient_mJ_per_K2_per_mol_of_atoms": 0.99, "density_g_per_cm3": 4.76, "volume_Å3_per_atom": 41.29, "magnetic_order": "ferromagnetic", "kind_of_order_is_decided_in_this_method": true, "net_moment_μB_per_formula_unit": 0.83, "dimensions_of_bonding": 3, "is_polar": false, "nearest_neighbours_Å": {"Ge–Ge": 2.64, "Ba–Ge": 3.45, "Ba–In": 3.79}, "neighbours": {"Ba1": "4 Ge at 3.55 Å, 8 Ba at 3.98 Å and 2 In at 4.35 Å", "Ba2": "3 Ge (2 at 3.45 and 1 at 3.56 Å), 2 In at 3.79 Å and 4 Ba (2 at 3.98, 1 at 4.33 and 1 at 4.41 Å)", "In": "10 Ba (8 at 3.79 and 2 at 4.35 Å)", "Ge": "1 Ge at 2.64 Å and 8 Ba (4 at 3.45, 2 at 3.55 and 2 at 3.56 Å)"}, "lowest_mixture_of_other_formulas": [{"formula": "Ba2Ge", "space_group": "Pnma", "share_of_atoms": 0.75, "formation_energy_eV_per_atom": -0.64, "structure_is_from": "the Materials Project"}, {"formula": "BaIn", "space_group": "Cmcm", "share_of_atoms": 0.25, "formation_energy_eV_per_atom": -0.579, "structure_is_from": "the Materials Project"}], "energy_above_that_mixture_meV_per_atom": 32}, "notes_on_the_results": {"notes": ["The relaxed crystal is itself among the listed phases, one from Alexandria.", "DFT often gives a metal weak moments that the real one lacks, so this one's may not be real."]}, "run_times": {"relaxation_and_ground_state": ["The learned potential PET-MAD, first guess at the structure, which DFT may not use (16 atoms): 11 s on 4 vCPUs (AMD EPYC).", "r²SCAN single point, 2 runs (16 atoms): 12 s (75 k-points, light settings) and 40 s (16 k-points, spin-polarised) on 4 vCPUs (AMD EPYC).", "r²SCAN single point, 10 runs (spin-polarised, light settings): from 11 s (16 atoms, 75 k-points) to 53 s (32 atoms, 32 k-points) on 16 vCPUs, summing to 4.2 min.", "r²SCAN relaxation, 4 runs (spin-polarised): from 22 s (16 atoms, 128 k-points, 2 steps) to 39 s (32 atoms, 64 k-points, 2 steps) on 16 vCPUs (AMD EPYC), summing to 1.9 min.", "r²SCAN single point with band energies (16 atoms, 128 k-points, bands at 61 k-points, spin-polarised): 56 s on 16 vCPUs (AMD EPYC).", "Together these used 1.9 vCPU-hours."]}}